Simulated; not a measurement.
{"formula": "TlNpSbO6", "space_group": "Imma", "property": "Bader charges", "method": {"name": "r²SCAN+U (U = 1 eV on Np), with Bader's analysis of the density", "program": "our DFT code", "known_error": "In our tests on over 100 crystals, our DFT code's and VASP's mean charges of an element differed by 0.01 e in the median, and by about 0.3 e at most, in perchlorates, where our DFT code's match a calculation with all the electrons."}, "notes": ["Sites are numbered by element in the order of the structure's list, and are given only where an element's atoms differ by 0.05 e or more.", "A Bader charge is not an oxidation state: in a salt it's usually smaller, and in an alloy it also counts how the atoms share the space.", "Our own script averages the atoms' charges, and gives any maximum of the density on a bond between two like atoms of a non-metal or metalloid to those atoms.", "The values leave out spin–orbit coupling.", "The remaining notes are on the crystal's structure and ground state.", "The ground state's moments on neptunium are the spins alone, without the orbital moments that spin–orbit coupling brings. The real moments on neptunium, and their order, may be quite different, or they may vanish.", "With spin–orbit coupling a gap in r²SCAN+U is usually too narrow, so it needn't be nearer the real one than the gap without.", "r²SCAN+U can choose the wrong magnetic order, or give one to a crystal that really has none."], "structure": {"cell": {"a": 7.317, "b": 7.823, "c": 10.697}, "sites": [["Tl", "4e", 0, 0.25, 0.5657], ["Np", "4a", 0, 0, 0], ["Sb", "4c", 0.25, 0.25, 0.25], ["O", "4e", 0, 0.25, 0.3172], ["O", "4e", 0, 0.25, 0.9338], ["O", "16j", 0.1984, 0.07, 0.1242]], "relaxed_in": "r²SCAN+U (U = 1 eV on Np)", "starting_structure": "a calculated one from the Alexandria database"}, "values": {"mean_charges_e": {"Tl": 0.86, "Np": 2.9, "Sb": 3.12, "O": -1.15}, "charges_of_unlike_sites_e": {"O1": -1.27, "O2": -1.04, "O3": -1.14}, "mean_basin_volumes_Å3": {"Tl": 35.1, "Np": 14.0, "Sb": 8.9, "O": 15.5}}, "ground_state": {"method": "r²SCAN+U", "program": "our DFT code", "energy_above_hull_meV_per_atom": 43, "magnetic_order": "antiferromagnetic"}, "run_times": {"this_property": ["Our DFT code, r²SCAN+U single point with Bader charges (18 atoms, 5×5×5 k-mesh, spin-polarised): 53 s on 16 vCPUs (Intel Xeon)."]}}